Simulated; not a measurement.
{"material": "amorphous SiO₂/largely crystalline HfO₂ with an oxide layer of Sn, at 3.6×10¹⁴ cations/cm²", "family": "thinner and thicker dipole layers between amorphous silica and largely crystalline hafnia", "design": {"dopant": "Sn", "codopant": null, "share": 50, "cations": 4}, "added_cations_1e14_per_cm2": {"Sn": 3.63}, "method": "Learned potentials made this structure. NEP89 quenched the two films, and PET-MAD relaxed them, and then, with every mass set to 25 u, melted the middle of the stack at 5000 K, held it at 3200 K for 4.5 ps, cooled it to 1400 K in 9 ps and then to 100 K, and relaxed it. r²SCAN at 500 eV (PAW, Γ point, dipole correction) then relaxed it for up to 12 steps, towards 0.12 eV/Å. Atoms tagged 0 stayed where the potentials put them, and those tagged 2 moved as one body. The undoped stacks' and crystalline oxides' values were calculated beforehand in the DFT code, with the same PAW files. A threshold shift is the vacuum step of a blank, which is the same stack with a layer of HfO₂, less this stack's. The blank's layer has as many cations as this one. What HSE06 adds to the blank is taken from a blank with eight. No cell was tested for whether bonds still join the silica to the hafnia.", "check_against_measurements": "At this dose the method failed its check. With La, Al and Y, mean shifts from the blank were 0.165 V off, where predicting no shift gives 0.166, though the three came out in the measured order. From the stack with no layer, which wasn't the check's zero, they were 0.05 V off. The measured values were interpolated or scaled from other doses, and the other elements and quantities are unchecked at this one. No measured shift was compared for Sn.", "limits": "There is no silicon channel, gate metal or fixed charge, and the layer was put at the interface by hand. The potentials have no explicit long-range electrostatics. PET-MAD's energies favour large dipoles more than r²SCAN's do, so it probably exaggerates differences between layers. The slab's free faces can set its gap. The melt's height is fixed by an assumed volume for each oxide, which the added thickness mostly repeats.", "note": "This is one small glass. Its step scatters from glass to glass by 0.6 to 1.2 V, depending on the layer, so only the mean of many is a prediction. A state's shares are as the DFT code divides it among the atoms, and another division would give other shares.", "zero_of_the_shifts": "The blank only adds HfO₂ to HfO₂, which should shift nothing, yet its vacuum step lies 0.21 ± 0.05 V from that of the stack with no layer, for an unknown cause. So the zero of these shifts is unsure by about that much, and those from the blank were mostly more negative than the measured ones. This layer's mean shift is negative from the blank and positive from the stack with no layer, so the calculation doesn't show which way it moves a threshold.", "threshold_shift_of_all_cells_V": {"mean": -0.082, "standard_error": 0.066, "cells": 118, "mean_from_the_stack_with_no_layer": 0.111}, "r2SCAN": {"vacuum_step_hafnia_less_silica_eV": -2.579, "slab_gap_eV": 2.381, "highest_filled_state_shares": {"O": 0.95, "Si": 0.03, "Hf": 0.0, "Sn": 0.02}, "lowest_empty_state_shares": {"O": 0.51, "Si": 0.0, "Hf": 0.08, "Sn": 0.41}, "threshold_shift_V": 0.624, "largest_force_left_eV_per_angstrom": 0.165, "dopants": {"Sn": {"effective_coordination_number": 4.91, "oxygen_bond_angstrom": 1.997, "share_of_its_oxygens_on_Si": 0.41, "share_of_its_oxygens_on_Hf": 0.59}}, "Si_O_Si_bridges": 42, "oxygens_on_one_Si": 12, "O_O_bonds": 0}, "structure_from_the_learned_potentials": {"cell_angstrom": [10.5, 10.5, 28.0], "elements": "O O O O O Si O Si O O O O Si O Si O Si O Si O O O O Si O Si Si Si O Si O O O Si O Si Si O Si Si O O Si O O Si O Si O O O O O O O Si Si O O O O Si O O O O O O Si O O Si O O O O Hf O Hf Hf Hf Hf O O O O O O O Hf O O O O O O Hf O Hf Hf O O O O O O Hf O O O O Hf O Hf O O O Hf O Hf O O O O Hf O O O O O Hf Hf Hf O O Hf Hf O O Hf O Hf Hf Hf O Sn O Sn O Sn O O O O Sn O", "tags": "111010001010100110011111111010010001111111010010001100111010000001000010112111222221212221211121221211112122112121212222221122122212111112112112111111111111", "positions_angstrom": [[4.143, 1.807, 10.467], [2.562, 7.447, 9.85], [6.274, 6.638, 12.263], [7.817, 4.798, 8.213], [8.608, 7.953, 14.898], [1.522, 1.25, 6.462], [5.402, 3.393, 7.956], [4.64, 0.647, 6.594], [9.543, 10.045, 13.878], [2.52, 8.545, 5.642], [3.848, 4.908, 9.91], [1.077, 5.396, 6.943], [4.53, 0.448, 9.71], [9.558, 6.74, 8.174], [8.636, 4.002, 7.057], [10.234, 0.85, 9.936], [2.862, 6.04, 10.639], [3.071, 0.876, 6.348], [10.462, 2.067, 8.816], [5.885, 9.149, 13.162], [3.455, 6.365, 12.048], [7.572, 6.732, 9.955], [7.414, 0.644, 12.619], [9.524, 7.096, 13.787], [10.19, 4.141, 12.55], [0.567, 9.511, 13.492], [6.609, 9.906, 11.904], [1.106, 8.886, 6.36], [8.859, 6.804, 12.366], [4.436, 5.568, 5.961], [0.708, 10.421, 5.9], [0.461, 3.106, 10.016], [4.964, 9.688, 5.96], [10.241, 6.297, 6.755], [1.336, 2.779, 5.857], [8.832, 0.901, 13.376], [5.447, 3.569, 13.86], [8.696, 1.85, 14.693], [3.565, 1.838, 12.009], [0.53, 1.015, 11.402], [5.346, 2.423, 15.019], [9.42, 5.057, 10.263], [2.011, 4.146, 6.489], [0.793, 9.986, 11.945], [1.316, 8.785, 7.986], [4.153, 4.334, 8.441], [9.533, 5.78, 14.724], [5.995, 3.208, 6.432], [0.04, 7.7, 5.977], [4.352, 5.691, 7.582], [0.42, 7.89, 13.62], [9.853, 1.624, 12.369], [7.597, 3.036, 6.326], [9.241, 5.176, 6.088], [3.138, 10.083, 9.687], [0.165, 4.377, 11.006], [7.534, 7.214, 11.495], [9.753, 3.099, 7.798], [7.688, 8.836, 11.387], [5.626, 4.54, 5.567], [3.855, 8.33, 7.881], [4.02, 8.399, 6.252], [4.667, 7.1, 5.515], [5.421, 1.825, 5.828], [1.115, 1.322, 8.008], [5.681, 10.257, 10.63], [2.792, 3.655, 7.842], [5.012, 0.698, 8.178], [2.661, 8.774, 8.904], [3.067, 4.83, 5.447], [4.441, 3.055, 12.646], [8.626, 5.834, 9.143], [3.919, 0.534, 12.895], [7.001, 2.809, 17.317], [2.075, 2.089, 22.551], [2.032, 5.681, 18.911], [3.891, 9.469, 18.438], [5.562, 8.246, 18.734], [7.325, 8.486, 22.124], [2.073, 5.9, 21.029], [0.325, 8.487, 22.127], [0.325, 3.236, 22.126], [7.325, 7.013, 20.736], [9.159, 3.125, 18.642], [0.324, 9.738, 20.542], [7.499, 0.364, 16.752], [0.325, 1.765, 20.737], [5.576, 7.341, 22.55], [0.325, 4.488, 20.544], [5.519, 6.874, 17.154], [9.073, 9.78, 22.498], [2.174, 0.416, 18.917], [0.339, 0.854, 17.052], [0.438, 8.369, 16.764], [9.074, 2.089, 22.55], [7.397, 5.786, 16.968], [3.825, 8.486, 22.128], [7.324, 1.764, 20.736], [5.6, 1.439, 16.656], [5.574, 5.9, 21.028], [3.387, 8.008, 14.196], [4.753, 4.925, 14.36], [5.554, 5.306, 18.788], [9.034, 0.402, 18.859], [2.074, 7.34, 22.553], [7.189, 8.295, 16.88], [5.574, 0.651, 21.026], [9.074, 7.339, 22.552], [5.54, 0.349, 18.695], [1.788, 3.351, 17.995], [3.822, 4.486, 20.545], [0.274, 9.635, 18.364], [7.324, 9.737, 20.541], [2.043, 7.097, 17.287], [3.823, 9.736, 20.543], [3.716, 5.705, 16.96], [2.072, 9.781, 22.501], [2.074, 0.651, 21.027], [0.325, 7.014, 20.738], [9.075, 0.651, 21.025], [5.574, 2.09, 22.551], [5.574, 4.532, 22.503], [5.437, 10.184, 15.468], [9.065, 5.728, 18.87], [7.324, 3.236, 22.127], [3.825, 1.764, 20.738], [9.707, 3.565, 16.199], [3.824, 7.013, 20.74], [7.322, 4.487, 20.544], [2.072, 4.531, 22.504], [7.466, 4.405, 18.415], [9.075, 5.9, 21.028], [7.341, 9.612, 18.421], [1.432, 5.335, 10.887], [7.081, 3.837, 13.622], [8.965, 1.847, 16.991], [3.661, 4.386, 18.41], [9.074, 4.529, 22.5], [9.093, 8.398, 18.472], [9.012, 3.902, 14.15], [5.575, 9.782, 22.5], [0.143, 4.462, 18.319], [9.11, 7.081, 16.891], [3.825, 3.236, 22.128], [5.783, 7.195, 15.152], [2.22, 1.591, 17.315], [2.038, 8.432, 18.762], [3.62, 9.904, 14.48], [1.922, 1.839, 11.776], [6.824, 8.876, 14.943], [0.348, 5.917, 16.976], [3.795, 8.16, 16.926], [4.13, 2.6, 17.635], [1.632, 10.191, 14.49], [4.699, 6.687, 13.473], [3.486, 0.299, 16.56]]}, "structure_after_r2SCAN": {"cell_angstrom": [10.5, 10.5, 28.0], "elements": "O O O O O Si O Si O O O O Si O Si O Si O Si O O O O Si O Si Si Si O Si O O O Si O Si Si O Si Si O O Si O O Si O Si O O O O O O O Si Si O O O O Si O O O O O O Si O O Si O O O O Hf O Hf Hf Hf Hf O O O O O O O Hf O O O O O O Hf O Hf Hf O O O O O O Hf O O O O Hf O Hf O O O Hf O Hf O O O O Hf O O O O O Hf Hf Hf O O Hf Hf O O Hf O Hf Hf Hf O Sn O Sn O Sn O O O O Sn O", "tags": "111010001010100110011111111010010001111111010010001100111010000001000010112111222221212221211121221211112122112121212222221122122212111112112112111111111111", "positions_angstrom": [[3.997, 1.907, 10.377], [2.7, 7.537, 9.964], [5.775, 7.141, 11.708], [7.817, 4.798, 8.213], [8.315, 8.139, 14.776], [1.522, 1.25, 6.462], [5.402, 3.393, 7.956], [4.64, 0.647, 6.594], [9.272, 10.24, 13.687], [2.52, 8.545, 5.642], [3.864, 4.935, 9.903], [1.077, 5.396, 6.943], [4.41, 0.53, 9.66], [9.558, 6.74, 8.174], [8.636, 4.002, 7.057], [10.088, 0.929, 9.935], [2.814, 6.028, 10.579], [3.071, 0.876, 6.348], [10.462, 2.067, 8.816], [6.032, 9.541, 13.061], [3.112, 5.983, 12.132], [7.534, 6.81, 9.796], [7.423, 0.996, 12.193], [9.147, 7.267, 13.636], [10.382, 4.428, 12.526], [0.288, 9.657, 13.328], [6.649, 10.15, 11.704], [1.106, 8.886, 6.36], [8.337, 6.878, 12.324], [4.436, 5.568, 5.961], [0.708, 10.421, 5.9], [0.423, 3.062, 10.114], [4.964, 9.688, 5.96], [10.241, 6.297, 6.755], [1.336, 2.779, 5.857], [8.678, 1.152, 13.194], [5.481, 3.779, 13.618], [8.443, 2.031, 14.544], [3.504, 2.04, 11.94], [0.452, 1.341, 11.348], [5.345, 2.614, 14.752], [9.286, 5.009, 10.316], [2.011, 4.146, 6.489], [0.662, 10.282, 11.887], [1.316, 8.785, 7.986], [4.153, 4.334, 8.441], [9.222, 5.944, 14.562], [5.995, 3.208, 6.432], [0.04, 7.7, 5.977], [4.352, 5.691, 7.582], [0.034, 8.041, 13.333], [9.818, 1.966, 12.397], [7.597, 3.036, 6.326], [9.241, 5.176, 6.088], [3.044, 10.147, 9.628], [0.169, 4.488, 10.93], [7.268, 7.456, 11.231], [9.753, 3.099, 7.798], [7.66, 9.04, 11.116], [5.626, 4.54, 5.567], [3.855, 8.33, 7.881], [4.02, 8.399, 6.252], [4.667, 7.1, 5.515], [5.421, 1.825, 5.828], [1.115, 1.322, 8.008], [5.55, 10.376, 10.578], [2.792, 3.655, 7.842], [5.012, 0.698, 8.178], [2.661, 8.774, 8.904], [3.067, 4.83, 5.447], [4.439, 3.278, 12.45], [8.626, 5.834, 9.143], [3.811, 0.797, 12.917], [6.634, 2.849, 17.145], [1.645, 2.277, 22.237], [1.647, 5.88, 18.606], [3.467, 9.66, 18.084], [5.071, 8.41, 18.358], [6.895, 8.674, 21.81], [1.643, 6.088, 20.715], [-0.106, 8.675, 21.813], [-0.105, 3.424, 21.812], [6.895, 7.201, 20.422], [8.732, 3.311, 18.372], [-0.106, 9.926, 20.228], [7.188, 0.382, 16.333], [-0.105, 1.953, 20.422], [5.145, 7.529, 22.236], [-0.105, 4.676, 20.23], [5.108, 7.041, 16.754], [8.642, 9.968, 22.184], [1.756, 0.602, 18.622], [-0.055, 1.026, 16.788], [0.002, 8.537, 16.519], [8.643, 2.277, 22.236], [6.967, 5.88, 16.636], [3.395, 8.674, 21.813], [6.893, 1.952, 20.422], [5.174, 1.616, 16.366], [5.144, 6.088, 20.714], [3.169, 8.266, 13.492], [4.905, 5.165, 14.2], [5.131, 5.487, 18.479], [8.578, 0.605, 18.53], [1.644, 7.528, 22.238], [6.841, 8.364, 16.717], [5.143, 0.839, 20.712], [8.644, 7.527, 22.238], [5.157, 0.534, 18.396], [1.41, 3.485, 17.914], [3.392, 4.674, 20.231], [-0.127, 9.809, 18.075], [6.894, 9.925, 20.226], [1.622, 7.284, 16.999], [3.392, 9.924, 20.229], [3.291, 5.902, 16.622], [1.642, 9.969, 22.186], [1.643, 0.839, 20.713], [-0.106, 7.202, 20.423], [8.644, 0.839, 20.711], [5.144, 2.278, 22.237], [5.143, 4.72, 22.188], [5.012, 10.278, 15.383], [8.633, 5.892, 18.547], [6.894, 3.424, 21.813], [3.394, 1.952, 20.423], [9.565, 3.689, 16.035], [3.394, 7.201, 20.426], [6.892, 4.675, 20.229], [1.641, 4.719, 22.189], [7.028, 4.555, 18.115], [8.644, 6.088, 20.714], [6.929, 9.756, 18.153], [1.316, 5.449, 10.406], [7.102, 4.006, 13.31], [8.571, 1.991, 16.742], [3.257, 4.606, 18.101], [8.644, 4.717, 22.186], [8.706, 8.587, 18.277], [9.003, 4.052, 13.936], [5.145, 9.97, 22.186], [-0.265, 4.591, 17.988], [8.707, 7.219, 16.711], [3.394, 3.424, 21.814], [5.451, 7.588, 14.859], [1.79, 1.804, 17.039], [1.651, 8.624, 18.465], [3.309, 9.998, 14.297], [1.866, 2.083, 11.823], [6.648, 9.26, 14.874], [-0.037, 6.094, 16.724], [3.302, 8.39, 16.5], [3.711, 2.868, 17.209], [1.333, 10.188, 14.437], [4.498, 6.84, 13.187], [3.096, 0.561, 16.316]]}, "run_times": ["melt and quench of 2 cells with the learned potential PET-MAD, 64 runs (156 atoms): 2,024 to 5,084 s each on 4 vCPUs (AMD EPYC, Intel Xeon).", "r²SCAN relaxation, 128 runs (156 atoms): 91 to 918 s each on 16 vCPUs (AMD EPYC, Intel Xeon).", "HSE06 single point, 4 runs (156 atoms): 401 to 711 s each on 16 vCPUs (AMD EPYC, Intel Xeon)."]}